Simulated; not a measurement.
{"formula": "CsCaZrF7", "space_group": "Cmcm", "property": "refractive index and optical absorption", "method": {"name": "r²SCAN by independent particles, moved to HSE06's gap, without excitons, local fields, phonons or spin–orbit coupling", "program": "dft", "known_error": "In our tests on 54 crystals with direct gaps over 1.2 eV, it missed the refractive index measured below the gap by 3% on average, while Abbe numbers were about a quarter too high, and absorption near the edge was often only half the measured."}, "notes": ["The onsets rest on HSE06's gap, which is too narrow in such halides, and leave out excitons, which lower a real edge and so take back part of that error. In our tests on five, that gap lay from 1.5 eV under the measured edge of absorption to 0.3 above it.", "Coordinates of k are in the reciprocal axes of the conventional cell.", "The remaining notes are on the crystal's structure and ground state.", "The gap of a halide in r²SCAN is typically 25 to 35% too narrow, by our tests."], "values": {"refractive_index_at_long_wavelengths": 1.48, "electronic_permittivity": 2.2, "refractive_index_at_589_nm": 1.49, "refractive_index_at_589_nm_by_polarisation": {"along a": 1.5, "along b": 1.5, "along c": 1.48}, "birefringence_at_long_wavelengths": 0.011, "birefringence_at_589_nm": 0.011, "abbe_number": 87, "onset_of_direct_absorption_at_1_per_μm_eV": 8.93, "onset_above_band_gap_eV": 0.52, "onset_of_direct_absorption_at_10_per_μm_eV": 9.26, "direct_absorption_at_589_nm_per_μm": 0, "efficiency_of_an_ideal_solar_cell_0.5_μm_thick_by_direct_absorption_percent": 0.0}, "structure": {"cell": {"a": 6.886, "b": 11.402, "c": 8.632}, "sites": [["Cs", "4a", 0, 0, 0], ["Ca", "4c", 0, 0.3099, 0.25], ["Zr", "4c", 0, 0.692, 0.25], ["F", "4c", 0, 0.5116, 0.25], ["F", "8f", 0, 0.301, 0.5146], ["F", "8g", 0.1758, 0.8435, 0.25], ["F", "8g", 0.2067, 0.1442, 0.25]], "relaxed_in": "r²SCAN", "starting_structure": "a guess, made by putting other elements into another crystal's structure, and relaxing or resizing it with learned potentials"}, "ground_state": {"method": "r²SCAN", "program": "dft", "energy_above_hull_meV_per_atom": 0, "magnetic_order": "none"}, "notes_on_the_results": {"notes": ["Every transition is moved up by 1.59 eV, which makes the least direct gap 8.41 eV, as in HSE06. That is also its band gap.", "The transition across r²SCAN's least direct gap, at the zone-boundary point k = (0, 1, 0), is forbidden or nearly so: its Kane energy 2|p|²/m is under 0.01 eV. The first transition at that point whose mean Kane energy is 1 eV or more lies 1.23 eV higher.", "Direct absorption that is under 1 per μm, but can still matter in a thick piece, begins at the least direct gap of 8.41 eV.", "Some polarisation reaches 1 per μm at 8.91 eV, and each has done so by 9.11 eV. But they don't all reach it at once until 9.31 eV. By axis, it is first reached at 9.11 eV along a, 8.91 eV along b and 8.93 eV along c.", "Up to 15 eV, the mean ε₂, smoothed by 0.1 eV, has peaks of 1.6 at 9.4 eV, 1.7 at 9.9 eV, 3.0 at 12.0 eV and 2.6 at 13.5 eV."]}, "run_times": {"this_property": ["HSE06 single point with band energies (20 atoms, 3×3×3 k-mesh, bands at 6 k-points): 20 s on 16 vCPUs (AMD EPYC).", "r²SCAN single point with independent-particle optics (20 atoms, 60 k-points, 30-point k-mesh for the optics, 179 bands, k·p interpolation between the k-points): 1.8 min on 4 vCPUs (Intel Xeon).", "r²SCAN single point with independent-particle optics (20 atoms, 60 k-points, 1 k-point for the optics, 70 empty bands): 27 s on 4 vCPUs (Intel Xeon).", "Together these used 14 vCPU-minutes."]}}